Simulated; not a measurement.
{"formula": "BaRh", "space_group": "P6_3/mmc", "property": "one free layer's structure and bands, and the energy to peel it off the crystal", "method": {"name": "r²SCAN+rVV10", "program": "dft", "known_error": "Layers with moments or a Hubbard U are all but untested against measurement, and in our tests of r²SCAN+rVV10 on others its exfoliation energies lay within the wide scatter of measurements for three crystals and 35% under the one measurement for a fourth, and of gapless layers only graphene has been compared, whose work function it put 0.3 eV too low."}, "notes": ["The layer's values leave out spin–orbit coupling.", "The free layer keeps the order of spins that it has within the crystal, and no other was tried.", "r²SCAN can give a metal moments that the real one lacks, so the layer's may be false, and so may the bands that it has with them.", "The layer was relaxed with about 14 Å of vacuum between its images, keeping its symmetry, and wasn't tested for distortions or unstable vibrations. Its cell is converged to about 0.3% by its stress, with any steps made between relaxations in fixed cells.", "The space group and the ground state are the bulk crystal's, as are the sizes of the errors in the later notes, though their warnings about the method hold for the layer too.", "The remaining notes are on the crystal's structure and ground state.", "r²SCAN+rVV10 can give a metal moments that are too large, or that the real one lacks, and can choose the wrong order."], "caution": "Some of these results are doubtful; see the notes after them.", "structure": {"free_layer": {"layer_group_in_its_standard_setting": "p6/mmm", "cell": {"a": 4.435, "b": 4.435, "gamma": 120.0}, "columns": ["element", "x", "y", "height_Å", "moment_within_its_sphere_μB"], "atoms": [["Ba", 0.0, 0.0, -1.967, -0.01], ["Ba", 0.0, 0.0, 1.967, -0.01], ["Rh", 0.3333, 0.6667, 0.0, 0.29], ["Rh", 0.6667, 0.3333, 0.0, 0.29]], "relaxed_in": "r²SCAN+rVV10"}, "bulk_crystal": {"cell": {"a": 4.386, "c": 16.928}, "sites": [["Ba", "4f", "1/3", "2/3", 0.6274], ["Rh", "2b", 0, 0, 0.25], ["Rh", "2c", "1/3", "2/3", 0.25]], "relaxed_in": "r²SCAN+rVV10", "starting_structure": "a calculated one from the Open Quantum Materials Database"}}, "values": {"exfoliation_energy_meV_per_Å2": 28.5, "exfoliation_energy_meV_per_atom": 119, "layer_band_gap_eV": 0.0, "layer_states_at_fermi_level_per_eV_per_atom": 1.03, "layer_work_function_eV": 2.29, "layer_magnetic_order": "ferromagnetic", "layer_net_moment_μB_per_formula_unit": 0.33, "layer_thickness_between_outermost_nuclei_Å": 3.93, "layer_strain_when_freed_percent": 1.1, "layer_spacing_in_the_crystal_Å": 8.46, "shortest_contact_between_layers_Å": 5.0}, "ground_state": {"method": "r²SCAN+rVV10", "program": "dft", "energy_above_hull_meV_per_atom": 11, "magnetic_order": "ferromagnetic"}, "notes_on_the_results": {"notes": ["Those differ slightly, which adds to the error of any difference between the runs, and can by itself fail a check.", "The shortest contact between the crystal's layers is Ba–Ba, which may be partly a chemical bond, unlike those in the van der Waals crystals of our tests.", "The remaining notes are on the crystal's structure and ground state.", "The ground state leaves out spin–orbit coupling, which is strong on Rh, and can change or remove the moments, and with them the order and any gap."]}, "run_times": {"this_property": ["r²SCAN+rVV10 single point, 11 runs (8 atoms, 676 k-points, spin-polarised): 22 s to 3.9 min each on 16 vCPUs (Intel Xeon), summing to 17 min.", "r²SCAN+rVV10 single point, 3 runs (4 atoms, 169 k-points, spin-polarised, cell with vacuum): 56 to 77 s each on 4 vCPUs (Intel Xeon), summing to 3.3 min.", "r²SCAN+rVV10 relaxation in a fixed cell, 3 runs (4 atoms, 169 k-points, spin-polarised, cell with vacuum): from 80 s to 1.8 min (both of those: 4 steps) on 16 vCPUs (Intel Xeon), summing to 4.6 min.", "r²SCAN+rVV10 relaxation in a fixed cell, with its SCF unconverged (4 atoms, 169 k-points, spin-polarised, cell with vacuum): 70 s on 16 vCPUs (Intel Xeon).", "r²SCAN+rVV10 single point with band energies (4 atoms, 169 k-points, bands at 90 k-points, spin-polarised, cell with vacuum): 28 s on 16 vCPUs (Intel Xeon).", "Together these used 6.5 vCPU-hours."]}}